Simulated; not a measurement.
{"formula": "In(IO3)3", "space_group": "P6_3", "property": "phonon spectrum", "method": {"name": "harmonic phonons by finite displacements in r²SCAN", "program": "The DFT code for the forces and phonopy 4.13 for the interpolation, with our own scripts for the force constants and sums", "known_error": "In our tests of r²SCAN on insulators without moments, the highest optical frequency at Γ, without any longitudinal shift, was typically 1.3% from the measured one (91 crystals) and the entropy at 298 K 1.2% (62), with nine in ten within about 6 and 4%, but one soft polar mode was 30% too low."}, "notes": ["The force constants are from frozen waves at 4 distinct wavevectors, on a superlattice that is at least 10 Å across.", "The LO–TO splitting is from Born charges and ε∞ found by perturbation theory with r²SCAN.", "The optical frequencies at Γ are without the shift of the longitudinal modes.", "The sums over the modes are given whether or not the crystal survives to each temperature, and leave out anharmonicity and thermal expansion.", "An instability between the calculated wavevectors could be missed, as could a weak one to a uniform strain.", "The Debye temperature is that of a Debye spectrum with the same mean frequency, and can lie far from the usual one, which rests on the sound waves.", "The dispersion's lines are in the reciprocal axes of the conventional cell, and run from Γ up to the wave that doubles the primitive cell. A point with * is interpolated, which is least sure for the lowest branches, and can make a real mode imaginary. At ζ = 0 the longitudinal modes have their shift for that direction.", "The values leave out spin–orbit coupling.", "The remaining notes are on the crystal's structure and ground state.", "A real form can lie above another if it is made at high pressure or temperature. DFT can also misrank two forms, as r²SCAN puts rutile above anatase, and hcp Co above bcc.", "The gap in r²SCAN is typically 20 to 30% too narrow, by our tests."], "caution": "The crystal's structure or ground state is in some doubt; see the notes after the results.", "values": {"has_imaginary_modes": false, "highest_frequency_cm-1": 850, "optical_frequencies_at_gamma_cm-1": [45, 54, 54, 56, 60, 60, 74, 74, 84, 86, 100, 100, 112, 112, 115, 126, 142, 142, 142, 142, 144, 164, 164, 169, 169, 176, 186, 202, 202, 209, 209, 212, 223, 225, 234, 234, 237, 237, 244, 306, 320, 320, 331, 334, 334, 377, 384, 384, 389, 389, 392, 437, 443, 443, 445, 445, 456, 683, 683, 707, 707, 712, 738, 740, 740, 756, 756, 796, 812, 826, 826, 836, 841, 841, 841], "highest_longitudinal_frequency_at_gamma_cm-1": 850, "frequencies_at_zone_boundary_cm-1": {"M": [24, 26, 38, 45, 55, 56, 59, 69, 69, 72, 78, 82, 85, 92, 98, 105, 111, 118, 124, 127, 140, 142, 148, 152, 153, 159, 168, 170, 174, 182, 195, 205, 209, 216, 219, 227, 230, 231, 235, 243, 247, 255, 311, 314, 327, 327, 335, 336, 380, 387, 389, 390, 392, 392, 439, 442, 445, 450, 450, 452, 681, 683, 694, 708, 733, 734, 743, 747, 765, 792, 802, 808, 828, 835, 836, 843, 845, 845], "L": [36, 36, 45, 45, 55, 55, 59, 59, 67, 67, 75, 75, 94, 94, 104, 104, 118, 118, 123, 123, 149, 149, 150, 150, 157, 157, 166, 166, 181, 181, 204, 204, 209, 209, 219, 219, 228, 228, 237, 237, 249, 249, 309, 309, 324, 324, 340, 340, 385, 385, 389, 389, 391, 391, 438, 438, 445, 445, 457, 457, 691, 691, 705, 705, 729, 729, 739, 739, 751, 751, 794, 794, 822, 822, 842, 842, 847, 847], "A": [44, 44, 52, 52, 61, 61, 61, 61, 70, 70, 74, 74, 99, 99, 102, 102, 111, 111, 131, 131, 139, 139, 140, 140, 159, 159, 173, 173, 177, 177, 198, 198, 213, 213, 215, 215, 226, 226, 244, 244, 255, 255, 305, 305, 334, 334, 336, 336, 384, 384, 387, 387, 391, 391, 434, 434, 446, 446, 462, 462, 685, 685, 697, 697, 728, 728, 746, 746, 758, 758, 793, 793, 822, 822, 843, 843, 845, 845]}, "dispersion_cm-1": {"(ζ, 0, 0)": {"ζ = 0": [0, 0, 0, 45, 54, 55, 56, 60, 60, 74, 74, 84, 86, 100, 101, 112, 112, 115, 126, 142, 142, 142, 144, 145, 164, 164, 169, 170, 176, 186, 202, 202, 209, 212, 219, 223, 225, 234, 234, 237, 244, 256, 306, 320, 329, 331, 334, 334, 377, 384, 389, 389, 392, 393, 437, 443, 445, 445, 451, 456, 683, 683, 707, 712, 737, 738, 740, 740, 756, 796, 796, 812, 826, 836, 841, 841, 841, 847], "ζ = 1/4*": [16, 21, 34, 41, 48, 54, 58, 60, 69, 74, 78, 84, 86, 97, 100, 107, 112, 115, 123, 135, 139, 146, 147, 152, 157, 158, 168, 171, 175, 187, 196, 203, 210, 214, 217, 226, 230, 233, 237, 239, 242, 257, 307, 318, 327, 329, 334, 335, 379, 385, 389, 390, 391, 393, 438, 443, 445, 447, 451, 454, 682, 683, 700, 709, 733, 736, 741, 745, 761, 793, 800, 810, 827, 836, 837, 842, 844, 846], "ζ = 1/2": [24, 26, 38, 45, 55, 56, 59, 69, 69, 72, 78, 82, 85, 92, 98, 105, 111, 118, 124, 127, 140, 142, 148, 152, 153, 159, 168, 170, 174, 182, 195, 205, 209, 216, 219, 227, 230, 231, 235, 243, 247, 255, 311, 314, 327, 327, 335, 336, 380, 387, 389, 390, 392, 392, 439, 442, 445, 450, 450, 452, 681, 683, 694, 708, 733, 734, 743, 747, 765, 792, 802, 808, 828, 835, 836, 843, 845, 845]}, "(ζ, ζ, 0)": {"ζ = 0": [0, 0, 0, 45, 54, 55, 56, 60, 60, 74, 74, 84, 86, 100, 101, 112, 112, 115, 126, 142, 142, 142, 144, 145, 164, 164, 169, 170, 176, 186, 202, 202, 209, 212, 219, 223, 225, 234, 234, 237, 244, 256, 306, 320, 329, 331, 334, 334, 377, 384, 389, 389, 392, 393, 437, 443, 445, 445, 451, 456, 683, 683, 707, 712, 737, 738, 740, 740, 756, 796, 796, 812, 826, 836, 841, 841, 841, 847], "ζ = 1/3*": [25, 40, 40, 45, 47, 47, 63, 67, 67, 74, 74, 85, 92, 94, 94, 108, 108, 117, 123, 123, 142, 145, 145, 146, 160, 160, 161, 168, 180, 180, 193, 205, 205, 219, 223, 223, 231, 232, 232, 248, 248, 254, 312, 318, 318, 332, 332, 336, 384, 384, 388, 391, 391, 392, 441, 443, 443, 450, 451, 451, 676, 690, 690, 707, 732, 739, 739, 757, 757, 793, 804, 804, 832, 832, 837, 844, 845, 845], "ζ = 1/2": [24, 26, 38, 45, 55, 56, 59, 69, 69, 72, 78, 82, 85, 92, 98, 105, 111, 118, 124, 127, 140, 142, 148, 152, 153, 159, 168, 170, 174, 182, 195, 205, 209, 216, 219, 227, 230, 231, 235, 243, 247, 255, 311, 314, 327, 327, 335, 336, 380, 387, 389, 390, 392, 392, 439, 442, 445, 450, 450, 452, 681, 683, 694, 708, 733, 734, 743, 747, 765, 792, 802, 808, 828, 835, 836, 843, 845, 845]}, "(0, 0, ζ)": {"ζ = 0": [0, 0, 0, 46, 54, 54, 56, 60, 60, 74, 74, 84, 87, 100, 100, 112, 112, 117, 126, 142, 142, 142, 142, 144, 164, 164, 169, 169, 179, 186, 202, 202, 209, 209, 212, 225, 225, 234, 234, 237, 237, 244, 320, 320, 331, 334, 334, 337, 377, 384, 384, 389, 389, 392, 443, 443, 445, 445, 456, 469, 683, 683, 707, 707, 726, 738, 740, 740, 756, 756, 805, 812, 826, 826, 841, 841, 841, 850], "ζ = 1/4*": [29, 30, 42, 49, 53, 55, 57, 61, 61, 73, 79, 82, 88, 97, 100, 103, 119, 120, 122, 139, 139, 139, 141, 144, 162, 164, 170, 170, 178, 181, 200, 205, 205, 215, 215, 219, 219, 231, 232, 248, 248, 251, 308, 319, 327, 333, 337, 338, 379, 383, 389, 389, 390, 391, 435, 440, 443, 450, 458, 467, 680, 690, 698, 705, 730, 733, 738, 743, 750, 764, 800, 802, 816, 831, 840, 842, 845, 847], "ζ = 1/2": [44, 44, 52, 52, 61, 61, 61, 61, 70, 70, 74, 74, 99, 99, 102, 102, 111, 111, 131, 131, 139, 139, 140, 140, 159, 159, 173, 173, 177, 177, 198, 198, 213, 213, 215, 215, 226, 226, 244, 244, 255, 255, 305, 305, 334, 334, 336, 336, 384, 384, 387, 387, 391, 391, 434, 434, 446, 446, 462, 462, 685, 685, 697, 697, 728, 728, 746, 746, 758, 758, 793, 793, 822, 822, 843, 843, 845, 845]}}, "density_of_states": {"bin_width_cm-1": 50, "percent_of_modes": [5, 13, 12, 9, 13, 1, 8, 8, 5, 3, 0, 0, 0, 3, 7, 4, 9]}, "mean_frequency_cm-1": 342, "mean_frequency_by_element_cm-1": {"In": 167, "I": 187, "O": 413}, "debye_temperature_of_the_mean_frequency_K": 656, "widest_gap_cm-1": 207, "branch_groups": [{"branches": 42, "range_cm-1": [0, 257], "kinetic_energy_percent": {"O": 52, "I": 35, "In": 13}}, {"branches": 6, "range_cm-1": [303, 340], "kinetic_energy_percent": {"O": 87, "I": 12}}, {"branches": 6, "range_cm-1": [377, 394], "kinetic_energy_percent": {"O": 91}}, {"branches": 6, "range_cm-1": [433, 469], "kinetic_energy_percent": {"O": 87}}, {"branches": 4, "range_cm-1": [676, 712], "kinetic_energy_percent": {"O": 90, "I": 10}}, {"branches": 14, "range_cm-1": [725, 850], "kinetic_energy_percent": {"O": 90}}], "zero_point_energy_meV_per_atom": 63.6, "vibrational_free_energy_meV_per_atom": {"50 K": 63, "100 K": 60, "200 K": 46, "298 K": 24, "600 K": -79, "1000 K": -271}, "vibrational_entropy_J_per_K_mol_atoms": {"50 K": 3.4, "100 K": 8.7, "200 K": 17.8, "298 K": 24.8, "600 K": 39.8, "1000 K": 51.9}, "isochoric_heat_capacity_J_per_K_mol_atoms": {"50 K": 5.3, "100 K": 10.3, "200 K": 16.0, "298 K": 19.2, "600 K": 23.0, "1000 K": 24.2}, "isochoric_specific_heat_at_298_K_J_per_g_K": 0.39, "mean_on_site_force_constant_N_per_m": {"In": 269, "I": 606, "O": 223}, "rms_displacement_along_one_axis_at_298_K_Å": {"In": 0.104, "I": 0.114, "O": 0.14}, "rms_displacement_along_one_axis_at_0_K_Å": {"In": 0.038, "I": 0.04, "O": 0.068}, "rms_displacement_by_axis_at_298_K_Å": {"In": {"c": 0.113, "perpendicular to c": 0.099}, "I": {"c": 0.117, "perpendicular to c": 0.113}, "O": {"c": 0.15, "perpendicular to c": 0.135}}}, "structure": {"cell": {"a": 9.617, "c": 5.29}, "sites": [["In", "2b", "1/3", "2/3", 0], ["I", "6c", 0.0191, 0.3342, 0.6401], ["O", "6c", 0.0558, 0.2289, 0.8841], ["O", "6c", 0.12, 0.5389, 0.7743], ["O", "6c", 0.1822, 0.714, 0.2415]], "relaxed_in": "r²SCAN", "starting_structure": "a measured one from the Crystallography Open Database"}, "ground_state": {"method": "r²SCAN", "program": "dft", "energy_above_hull_meV_per_atom": 9, "magnetic_order": "none"}, "notes_on_the_results": {"notes": ["The zone's boundary is listed only where a wave doubles the cell. The softest mode there has 60% of its kinetic energy on I, 24% on O and 15% on In. O moves furthest.", "The remaining notes are on the crystal's structure and ground state.", "The crystal lies 9 meV per atom above another structure of this formula, a measured one (COD 4503557) in space group R-3."]}, "run_times": {"this_property": ["r²SCAN single point (26 atoms, 72 k-points): 47 s on 4 vCPUs (Intel Xeon).", "r²SCAN single point, 118 runs: from 19 s (26 atoms, 72 k-points) to 96 s (52 atoms, 36 k-points) on 16 vCPUs (Intel Xeon), summing to 98 min.", "r²SCAN DFPT permittivity and Born charges with their ground state (26 atoms, 45 k-points, further k-points of its own for the field's response): 21 s on 16 vCPUs (Intel Xeon).", "phonopy, phonon spectrum and thermal properties from given force constants (26 atoms): 5 s on 4 vCPUs (AMD EPYC).", "phonopy, phonon density of states from given force constants (26 atoms): 3 s on 4 vCPUs (AMD EPYC).", "phonopy, phonon dispersion from given force constants (26 atoms): 1 s on 4 vCPUs (AMD EPYC).", "Together these used 26 vCPU-hours."]}}